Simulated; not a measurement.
{"formula": "K3Tl2InI6", "space_group": "C2/m", "property": "Bader charges", "method": {"name": "r²SCAN+rVV10, with Bader's analysis of the density", "program": "our DFT code", "known_error": "In our tests on over 100 crystals, our DFT code's and VASP's mean charges of an element differed by 0.01 e in the median, and by about 0.3 e at most, in perchlorates, where our DFT code's match a calculation with all the electrons."}, "notes": ["A Bader charge is not an oxidation state: in a salt it's usually smaller, and in an alloy it also counts how the atoms share the space.", "Our own script averages the atoms' charges, and gives any maximum of the density on a bond between two like atoms of a non-metal or metalloid to those atoms.", "The values leave out spin–orbit coupling.", "The remaining notes are on the crystal's structure and ground state.", "Without spin–orbit coupling, the gap in r²SCAN+rVV10 of a halide of Tl or Pb is typically about 10% too narrow.", "With spin–orbit coupling a gap in r²SCAN+rVV10 is usually too narrow, so it needn't be nearer the real one than the gap without."], "structure": {"cell": {"a": 21.578, "b": 4.922, "c": 9.911, "beta": 103.85}, "sites": [["K", "2a", 0, 0, 0], ["K", "4i", 0.3332, 0, 0.6665], ["Tl", "4i", 0.3335, 0, 0.1668], ["In", "2c", 0, 0, 0.5], ["I", "4i", 0.1665, 0, 0.5824], ["I", "4i", 0.1664, 0, 0.0843], ["I", "4i", 0.4996, 0, 0.7493]], "relaxed_in": "r²SCAN+rVV10", "starting_structure": "a calculated one from the Alexandria database"}, "values": {"mean_charges_e": {"K": 0.82, "Tl": 0.6, "In": 0.64, "I": -0.72}, "mean_basin_volumes_Å3": {"K": 22.8, "Tl": 34.2, "In": 33.3, "I": 56.8}}, "ground_state": {"method": "r²SCAN+rVV10", "program": "our DFT code", "energy_above_hull_meV_per_atom": 25, "magnetic_order": "none"}, "run_times": {"this_property": ["Our DFT code, r²SCAN+rVV10 single point with Bader charges (12 atoms, 96 k-points): 14 s on 16 vCPUs (AMD EPYC)."]}}